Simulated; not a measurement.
{"formula": "CuAuS4", "space_group": "P2_1/m", "property": "effective masses", "method": {"name": "r²SCAN without spin–orbit coupling or phonons, as the bare bands' conductivity masses, averaged over each edge's carriers at 300 K", "program": "The DFT code and BoltzTraP2 26.3.1"}, "notes": ["A carrier's mass is the harmonic mean over directions.", "The distance to the next band is the least at one k-point, among the states within 0.1 eV of the edge.", "Spin–orbit coupling on its heavy atoms can change the masses markedly.", "Coordinates of k are in the reciprocal axes of the conventional cell.", "The remaining notes are on the crystal's structure and ground state.", "r²SCAN puts Cu's and Ag's filled d levels too high, so such a compound's gap is typically 0.6 to 1.1 eV too narrow, and can close."], "caution": "Some of these results are doubtful; see the notes after them.", "values": {"electron_mass_mₑ": 0.71, "electron_masses_by_direction_mₑ": {"along c": 0.33, "normal to the bc plane": 1.2, "along b": 2.6}, "electron_density_of_states_mass_mₑ": 1.3, "effective_density_of_conduction_states_at_300_K_per_cm3": 3.8e+19, "conduction_bottom_at": "near k = (0, 0.13, 0)", "distance_to_the_next_conduction_band_eV": 0.71, "hole_mass_mₑ": 1.0, "hole_masses_by_direction_mₑ": {"at 18° from c": 0.71, "along b": 1.2, "at 18° from the normal to the bc plane": 1.6}, "hole_density_of_states_mass_mₑ": 2.3, "effective_density_of_valence_states_at_300_K_per_cm3": 8.8e+19, "valence_top_at": "near k = (0.47, 0, 0.24)", "distance_to_the_next_valence_band_eV": 0.12}, "structure": {"cell": {"a": 4.468, "b": 6.904, "c": 7.633, "beta": 94.31}, "sites": [["Cu", "2e", 0.4537, 0.25, 0.3418], ["Au", "2a", 0, 0, 0], ["S", "2e", 0.5873, 0.25, 0.6403], ["S", "2e", 0.6706, 0.25, 0.0782], ["S", "4f", 0.1287, 0.512, 0.3081]], "relaxed_in": "r²SCAN", "starting_structure": "a calculated one from the Open Quantum Materials Database"}, "ground_state": {"method": "r²SCAN", "program": "dft", "energy_above_hull_meV_per_atom": 37, "magnetic_order": "none"}, "notes_on_the_results": {"notes": ["HSE06 puts the conduction bottom at Γ, so the electrons' masses may differ from these.", "The gap of these bands, 0.61 eV, is well under HSE06's with spin–orbit coupling, 1.23, so their edges may be other states than the real ones, or have other shapes."], "on_the_method": {"known_error": "These bands' gap is far from HSE06's, which our tests don't cover, and a light band's mass can then be off by a factor of two or more."}}, "run_times": {"this_property": ["r²SCAN single point with band energies, 6 runs (12 atoms, 90 k-points): from 7 s (bands at 51 k-points) to 16 s (bands at 320 k-points) on 16 vCPUs (AMD EPYC), summing to 68 s.", "r²SCAN single point with band energies (12 atoms, 90 k-points, bands at 2 k-points): 14 s on 4 vCPUs (Intel Xeon).", "BoltzTraP2, band interpolation and Boltzmann transport (12 atoms, 5 bands, 634 irreducible k-points): 31 s on 4 vCPUs (AMD EPYC).", "Together these used 21 vCPU-minutes."]}}